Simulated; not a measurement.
{"formula": "Fe3Al2Si", "space_group": "P-3m1", "property": "magnetic moments under pressure", "method": {"name": "r²SCAN, from cells of slightly less and more volume with the shape and atoms relaxed, at 0 K", "program": "dft", "known_error": "In our tests of r²SCAN on three strongly magnetic metals, the net moment's fall with pressure was within 12% of the measured one in two of them, but three times too small in YFe₂, and in 29 crystals whose d ln m/d ln V was 1 or more, another meta-GGA found no magnetic order in half, and typically differed by a factor of two in the rest."}, "notes": ["The remaining notes are on the crystal's structure and ground state.", "r²SCAN puts the magnetic metals Cr, Fe and Co too low in energy beside many of their compounds, so one that has been made can seem unstable, most of all where that element is among its competing phases.", "r²SCAN can give a metal moments that are too large, or that the real one lacks, and can choose the wrong order."], "caution": "The crystal's structure or ground state is in some doubt; see the notes after the results.", "values": {"log_moment_slope_with_log_volume": null, "hydrostatic_bulk_modulus_GPa": null}, "structure": {"cell": {"a": 3.974, "c": 4.907}, "sites": [["Fe", "1a", 0, 0, 0], ["Fe", "2d", "1/3", "2/3", 0.3474], ["Al", "2d", "1/3", "2/3", 0.8432], ["Si", "1b", 0, 0, 0.5]], "relaxed_in": "r²SCAN", "starting_structure": "a calculated one from the Alexandria database"}, "ground_state": {"method": "r²SCAN", "program": "dft", "energy_above_hull_meV_per_atom": 66, "magnetic_order": "antiferromagnetic", "kind_of_order_is_decided_in_this_method": false}, "notes_on_the_results": {"notes": ["Under pressure the stress doesn't follow the strain smoothly, as happens near a transition, so the numbers that follow may be far off, and don't count as results. With 2% less and more volume (steps of 0.02 in ln V), and the shape and atoms relaxed, in the same magnetic order, the pressure changes by +3.45 and −1.01 GPa, which is a bulk modulus of 111 GPa. Each 1% of volume changes a by 0.33% and c by 0.35%. The integral of the spin density's size, which is 0.52 μB per atom, changes by −16.49% when squeezed and by +40.35% when stretched. Those make no single slope, as where the spin state changes. The squeezed side alone gives a d ln m/d ln V of 8.24 and the stretched side 20.18, and neither counts as a result.", "The remaining notes are on the crystal's structure and ground state.", "The magnetic order is undecided, since the lowest states are too close to rank with confidence.", "In its magnetic order, a distortion strains the crystal by up to 1.7% and shifts atoms by up to 0.05 Å, which is averaged out in the structure that is given."]}, "run_times": {"this_property": ["r²SCAN relaxation in a fixed cell, 7 runs (12 atoms, 640 k-points, spin-polarised): from 25 s (2 steps) to 43 s (4 steps) on 16 vCPUs (AMD EPYC), summing to 4.1 min."]}}